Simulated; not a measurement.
{"formula": "CrNb4S8", "space_group": "P6_3/mmc", "property": "vacancy", "of": {"defect": "Cr vacancy", "charge": 0}, "method": {"name": "r²SCAN supercell, relaxed in a fixed cell", "program": "dft", "known_error": "In 25 pure metals the vacancy's energy was 0.3 eV from the measured one on average and up to 1.1 eV off; no alloy or metallic compound was checked, and of magnetic compounds only two oxides, whose O vacancies were 0.3 and 0.9 eV too high."}, "notes": ["It is in an antiferromagnetic supercell of 104 atoms that repeats every 13.4 Å.", "In the compound the chemical potential of Cr is at most its element's, and wherever it is lower, the vacancy costs less by as much.", "The remaining notes are on the crystal's structure and ground state.", "Without a U, r²SCAN can turn an insulating sulfide or selenide with moments into a metal, as r²SCAN did GaV₄S₈ in our tests, though most such metals had no gap in HSE06 either.", "r²SCAN can give a metal moments that are too large, or that the real one lacks, and can choose the wrong order."], "values": {"formation_energy_with_its_atom_put_in_its_element_eV": 2.51, "the_same_with_no_atom_moved_eV": 2.65, "element_as": "antiferromagnetic bcc Cr (space group Im-3m)", "change_of_net_moment_muB": 3.4}, "structure": {"cell": {"a": 6.682, "c": 12.106}, "sites": [["Cr", "2a", 0, 0, 0], ["Nb", "2b", 0, 0, 0.25], ["Nb", "6h", 0.4937, 0.9874, 0.25], ["S", "4f", "1/3", "2/3", 0.1185], ["S", "12k", 0.1661, 0.3322, 0.6212]], "relaxed_in": "r²SCAN", "starting_structure": "a calculated one from the Materials Project"}, "ground_state": {"method": "r²SCAN", "program": "dft", "energy_above_hull_meV_per_atom": 0, "magnetic_order": "antiferromagnetic"}, "notes_on_the_results": {"notes": ["Relaxing moves the nearest atoms: 6 S by 0.03 Å outwards.", "A learned potential (PET-OMat) gave DFT its first guess, and found no other low minimum by pushing the atoms around this vacancy."]}, "run_times": {"this_property": ["The learned potential PET-OMat, relaxations of a supercell with a vacancy (103 atoms, 1 defect position): 41 s on 16 vCPUs (AMD EPYC).", "r²SCAN relaxation in a fixed cell, 2 runs (2×2×2 k-mesh, spin-polarised): 81 s (104 atoms, 4 steps) and 84 s (103 atoms, 5 steps) on 16 vCPUs (AMD EPYC).", "r²SCAN single point, 4 runs (spin-polarised): from 18 s (52 atoms, 16 k-points) to 5.1 min (103 atoms, 96 k-points) on 16 vCPUs (AMD EPYC), summing to 7.8 min.", "Together these used 3.0 vCPU-hours.", "Its runs, timed or not, include those on the perfect crystal, but not any shared ones behind its element's energy."]}}